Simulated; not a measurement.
{"formula": "Ta2Cr3B4", "space_group": "P2_1/c", "property": "optical response and colour of a metal", "method": {"name": "r²SCAN", "program": "dft", "known_error": "In our tests on 21 metals, its reflectance near 633 nm missed the measured one by 4 percentage points in the median, but by 19 to 28 in copper, TiN and AuAl₂, and in an earlier test by 38 in VN."}, "notes": ["The spectrum is that of independent particles, without local fields or spin–orbit coupling. The free electrons' damping isn't calculated, but taken as 0.1 eV. The transitions between bands are smeared by 0.1 eV, and their lifetimes, which would smooth peaks and dips, are left out.", "A reflectance is a flat surface's at normal incidence, and the colour is that of its mirror reflection in daylight. They and ε are means over polarisations. The film is free-standing and has that mean ε, and the sunlight is AM1.5G. The sphere is far smaller than the wavelength, and a value for a range is a mean over photon energy.", "The lowest plasmon is taken as the first energy at which ε₁ rises through zero with an ε₂ under 2, or under 5 if that zero is sharp."], "structure": {"cell": {"a": 5.763, "b": 5.775, "c": 5.622, "beta": 108.16}, "sites": [["Ta", "4e", 0.3047, 0.1715, 0.4241], ["Cr", "2a", 0, 0, 0], ["Cr", "4e", 0.2489, 0.6798, 0.2512], ["B", "4e", 0.0006, 0.1145, 0.6167], ["B", "4e", 0.4261, 0.5351, 0.6231]], "relaxed_in": "r²SCAN", "starting_structure": "a calculated one from the Alexandria database"}, "values": {"unscreened_plasma_energy_of_free_electrons_eV": 3.2, "least_unscreened_plasma_energy_over_polarisations_eV": 2.95, "polarisation_of_plasmon_and_onset": "in the direction in which the crystal conducts best", "lowest_plasmon_eV": null, "interband_onset_eV": null, "reflectance_percent": {"450 nm": 48, "550 nm": 50, "633 nm": 53, "650 nm": 54}, "permittivity_at_633_nm": {"ε1": 1.2, "ε2": 20}, "interband_ε2": {"0.5 eV": 98, "0.75 eV": 63, "1 eV": 42, "1.25 eV": 30, "1.5 eV": 26, "2 eV": 20, "3 eV": 16, "5 eV": 13}, "colour_CIELAB": {"L*": 76, "a*": 1, "b*": 3, "C*": 3}, "sunlight_absorbed_by_an_opaque_piece_percent": 42, "daylight_through_a_10_nm_film_percent": 24, "width_of_hyperbolic_range_eV": 0.0, "absorption_of_a_small_sphere_in_water_um2_per_um3": {"400 to 700 nm": 13, "700 to 1350 nm": 4.9}, "mean_interband_ε2_from_800_to_2500_nm": 47}, "ground_state": {"method": "r²SCAN", "program": "dft", "energy_above_hull_meV_per_atom": 0, "magnetic_order": "none"}, "notes_on_the_results": {"notes": ["The free electrons' plasma energy is 3.20 eV (3.5 at 39° from c, 3.2 along b and 2.9 at 21° from a). The plasmon is given for light polarised in the direction in which the crystal conducts best. That polarisation's ε₁ first rises through zero at 1.84 eV, but with an ε₂ of 19 that is too damped to count as a plasmon. That polarisation has no plasmon up to 24 eV.", "For light polarised in the direction in which the crystal conducts best, the ε₂ of the transitions between bands is already over 1 at 0.3 eV, the lowest energy that is looked at, so no onset is given.", "At 633 nm, by axis, ε is −1.3 + 19i along b, −0.12 + 21i at 29° from a and 4.9 + 20i at 11° from c. Depending on the polarisation, the reflectance runs from 50 to 55%, a contrast of 5 points.", "The absorption of a small sphere of it in water has no strong, clear peak between 0.5 and 5 eV, but rises to 38 μm² per μm³ by 5 eV. The sphere's plasmon needs ε₁ near −3.5 and a small ε₂.", "From 1.20 eV to 2.07 eV, ε₁ is negative for one polarisation and positive for another, and that is the widest of several such stretches. But to count as hyperbolic it has to be larger in size than ε₂ in both, and no such range is 0.05 eV wide. Within that stretch it comes nearest at 1.47 eV, where ε is −4.7 + 25i at 50° from c and 5.1 + 27i at 32° from a."]}, "run_times": {"this_property": ["r²SCAN single point with independent-particle optics (18 atoms, 360 k-points, 180-point k-mesh for the optics, 193 bands, k·p interpolation between the k-points): 76 s on 16 vCPUs (AMD EPYC)."]}}